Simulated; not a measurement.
{"title": "Co-reactant's ligand exchange, on hydroxylated hexagonal La₂O₃(0001), with 10.0 OH per nm²: first LaCp₃ binds at O–H and loses Cp as CpH; and in this step H₂O replaces the grafted group's Cp with OH, releasing CpH", "sort": "co-reactant's ligand exchange", "process": "Steps of this sort occur in a co-reactant's half-cycle of atomic layer deposition. These molecules and this surface are one of many combinations that were calculated for comparison, and need not be a working process.", "equation": "O–La(C₅H₅)₂* + H₂O → O–La(C₅H₅)(OH)* + CpH", "notation": "A star marks what is bound to the surface. The atoms before a grafted atom count the surface's hydrogens that its ligands have taken, and it may be bonded to more. Cp is cyclopentadienyl.", "surface": "hydroxylated hexagonal La₂O₃(0001), with 10.0 OH per nm², carrying the product of O–H* + LaCp₃ → O–La(C₅H₅)₂* + CpH. As first prepared, its La atom was bonded to one O and two OH of the face's own", "molecules": ["LaCp₃, tris(cyclopentadienyl)lanthanum", "H₂O, water", "CpH, cyclopentadiene"], "series": [{"series": "on several surfaces: first LaCp₃ binds at X–H and loses Cp as CpH; and in this step H₂O replaces the grafted group's Cp with OH, releasing CpH", "what_changes": "the surface", "here": "hydroxylated hexagonal La₂O₃(0001), with 10.0 OH per nm²"}, {"series": "on hydroxylated hexagonal La₂O₃(0001), with 10.0 OH per nm²: first LaL₃ binds at O–H and loses L as HL; and in this step H₂O replaces the grafted group's L with OH, releasing HL", "what_changes": "the ligand L", "here": "Cp"}], "method": {"slab": "The slab was cut from the bulk crystal, with 2 layers of five planes, of which the lowest is held. Water was split on it, at places that were sought with the learned potential PET-MAD and ranked in r²SCAN+rVV10. Its top layer is an oxyhydroxide, with one OH in twelve buried. Its back is bare and relaxed. The cell has r²SCAN+rVV10's own lattice constants. The ending has many forms. This is the lowest that a search found in this cell, and an adsorbate may bring about a lower one. For this record DFT relaxed all but the 45 held atoms of the slab's 128 (La₃₇C₁₀H₂₁O₆₀), in a periodic cell of 11.79 by 11.79 Å at 120° (1.20 nm²) that is 30 Å high.", "dft": "Plane-wave PAW DFT in our DFT code, with a cutoff of 540 eV (around which the plane waves fade out), the Γ point alone, Gaussian smearing of 0.01 eV and a dipole correction. Each gas is one molecule in a box, at the same cutoff. Structures were converged on r²SCAN+rVV10's own forces, to 0.03 eV/Å unless a doubt says otherwise, by our optimiser, in which a learned potential only chooses the next point. Each energy is then a single point with a search for lower electronic states, magnetic ones included. The values in HSE06-D3(BJ), rev-vdW-DF2, RPBE and ωB97M-V are such single points on r²SCAN+rVV10's structures, and not those methods' own minima or saddles. RPBE has no dispersion term, so can put a state that dispersion binds, as it does a large adsorbed molecule, far too high.", "search": "Paths were searched with the potential PET-MAD (PET-MAD-S 1.6, learned from r²SCAN without spin), with D3(BJ) added. From 14 choices of reacting atoms it relaxed 219 poses with the bonds half made, tried to climb from 32 of them to saddles, and drove the bonds from 20 other starts, and found 36 paths, repeats included. The choices were of these sorts: at the grafted La, with the molecule's hydrogen going straight to the C₅H₅; at the grafted La, with the molecule's proton passed on by an OH bonded to three La; at the grafted La, with the molecule's proton passed on by an OH bonded to four La. A second learned potential made 172 further searches for saddles and relaxed 200 poses of the adsorbed gas. The path that is given began as the second potential's proposal. 9 of the lowest paths were then tried in DFT. The record gives one that runs downhill from the gas if there is one, and otherwise the lowest, preferring those without side reactions. Each saddle has a negative curvature in DFT, and was followed down on both sides. A lower path, or another reaction altogether, may exist. Any barrier between the gas and the path's start wasn't searched for in DFT.", "zero_point_terms": "They are harmonic, from the vibrations of 14 atoms at and around the reacting bonds, with all the others held. Each is for r²SCAN+rVV10's own states, and needn't suit a method whose value is between others.", "warnings": "The optimiser's points go through the program's interface for dynamics, which can warn of a trajectory's energy whenever the search jumps to an unrelated structure. A real change of electronic state at a given structure shows against its single point, and is then listed as a doubt."}, "known_errors": ["This sort of step missed our check against measurements. Against 4 measured apparent activation energies, of silanes with silica's OH and of water with Al–CH₃, with zero-point terms added, r²SCAN+rVV10 was off by 0.27 eV on average (31% of their mean size), and too low in 2. On the same structures the error was 0.26 eV (30%) in HSE06-D3(BJ), 0.28 eV (33%) in rev-vdW-DF2, 0.48 eV (56%) in RPBE. Of 5 differences over 0.3 eV between those cases, r²SCAN+rVV10 had the right sign in 3, and was off by 0.45 eV (55%) on average. One reference was measured in supercritical CO₂, and one is our slope through two measured rates. No barrier of a metal precursor, or on a nitride, was checked. As a rough test of energies, one molecule's ligand exchanges in r²SCAN+rVV10 released this share of a whole cycle's measured heat, which includes the film's condensation: 72% for Al₂O₃.", "In 97 random steps of this kind, searched with one potential, a second search with twice the tries found a path more than 0.1 eV lower, or one with no barrier, in 16, where barriers averaged 0.9 eV. Three slower ones hadn't ended, and neither search can find a mechanism that wasn't among its routes.", "On our structures, mostly of non-metals, VASP's single points repeated 133 of r²SCAN+rVV10's barriers to 0.008 eV on average (1% of their mean size), and 159 reaction energies to 0.012 eV (1%). A finer k-mesh moved such values by under 0.01 eV on average (under 1%), and by 0.17 eV at most.", "Energies are electronic ones, extrapolated to no smearing, with no zero-point, thermal or entropy terms and no spin–orbit coupling. They hold for this slab and coverage, and the slab's size wasn't varied for this case."], "doubts": ["Some of these results are doubtful; see the notes after them."], "reacting_bonds": {"site_and_mechanism": "at the grafted La, with the molecule's hydrogen going straight to the C₅H₅", "bonds_to_form": ["H130–C119", "La108–O129"], "bonds_to_break": ["O129–H130"], "bonds_free_to_break_or_stay": ["La108–C119", "La108–C120", "La108–C121", "La108–C122", "La108–C123"]}, "outcome": "One saddle was found on the path. The path's largest rise is from the adsorbed complex to the products apart.", "values": [{"quantity": "barrier", "definition": "The energy of the saddle less that of the adsorbed complex. The path itself starts 0.23 eV above the latter, and no barrier between those two was calculated.", "eV": {"r²SCAN+rVV10": 0.95, "HSE06-D3(BJ)": 0.98, "rev-vdW-DF2": 0.85, "RPBE": 0.7, "ωB97M-V": 1.12}, "agreement": "The slab's 4 methods with dispersion span 0.27 eV, or 28% of r²SCAN+rVV10's value.", "zero_point_term_to_add_eV": {"r²SCAN+rVV10": -0.16}}, {"quantity": "saddle's energy from the gas", "definition": "The energy of the saddle less that of the reactants apart. It's negative where the saddle lies below the gas's level.", "eV": {"r²SCAN+rVV10": -0.08, "HSE06-D3(BJ)": 0.05, "rev-vdW-DF2": -0.06, "RPBE": 0.34, "ωB97M-V": 0.18}, "agreement": "The slab's 4 methods with dispersion disagree on the sign, and span 0.26 eV. RPBE, without dispersion, has the opposite sign to r²SCAN+rVV10.", "zero_point_term_to_add_eV": {"r²SCAN+rVV10": -0.05}}, {"quantity": "reverse barrier", "definition": "The energy of the saddle less that of the path's end.", "eV": {"r²SCAN+rVV10": 0.34, "HSE06-D3(BJ)": 0.38, "rev-vdW-DF2": 0.36, "RPBE": 0.55, "ωB97M-V": 0.56}, "agreement": "The slab's 4 methods with dispersion span 0.22 eV, or 65% of r²SCAN+rVV10's value.", "zero_point_term_to_add_eV": {"r²SCAN+rVV10": -0.1}}, {"quantity": "largest rise", "definition": "Each method's own largest rise from one state to a later one, between the reactants and the products, among the states that it calculated. In r²SCAN+rVV10 it's from the adsorbed complex to the products apart.", "eV": {"r²SCAN+rVV10": 1.23, "HSE06-D3(BJ)": 1.26, "rev-vdW-DF2": 0.99, "RPBE": 0.7, "ωB97M-V": 1.21}, "agreement": "The slab's 4 methods with dispersion span 0.27 eV, or 22% of r²SCAN+rVV10's value.", "zero_point_term_to_add_eV": {"r²SCAN+rVV10": -0.09}}, {"quantity": "adsorption energy", "definition": "The energy of the adsorbed complex less that of the reactants apart. It's negative where the gas binds. The value includes a change of the surface's own, in which La55–O82 and La81–O102 parted. Only places near the reacting sites were searched.", "eV": {"r²SCAN+rVV10": -1.03, "HSE06-D3(BJ)": -0.93, "rev-vdW-DF2": -0.91, "RPBE": -0.35, "ωB97M-V": -0.94}, "agreement": "The slab's 4 methods with dispersion agree on the sign, and span 0.12 eV, or 12% of r²SCAN+rVV10's value. RPBE, without dispersion, has the same sign as r²SCAN+rVV10.", "zero_point_term_to_add_eV": {"r²SCAN+rVV10": 0.11}}, {"quantity": "reaction energy", "definition": "The energy of the products apart less that of the reactants apart. It's negative where the step releases energy. The surface after was relaxed from this path's end, and may not be in its lowest form.", "eV": {"r²SCAN+rVV10": 0.2, "HSE06-D3(BJ)": 0.33, "rev-vdW-DF2": 0.08, "RPBE": -0.43, "ωB97M-V": 0.26}, "agreement": "The slab's 4 methods with dispersion agree on the sign, and span 0.25 eV, or 125% of r²SCAN+rVV10's value. RPBE, without dispersion, has the opposite sign to r²SCAN+rVV10.", "zero_point_term_to_add_eV": {"r²SCAN+rVV10": 0.02}}, {"quantity": "reaction energy before anything leaves", "definition": "The energy of the path's end less that of the reactants apart.", "eV": {"r²SCAN+rVV10": -0.41, "HSE06-D3(BJ)": -0.33, "rev-vdW-DF2": -0.42, "RPBE": -0.21, "ωB97M-V": -0.38}, "agreement": "The slab's 4 methods with dispersion agree on the sign, and span 0.09 eV, or 22% of r²SCAN+rVV10's value. RPBE, without dispersion, has the same sign as r²SCAN+rVV10.", "zero_point_term_to_add_eV": {"r²SCAN+rVV10": 0.05}}, {"quantity": "desorption energy of what leaves", "definition": "The energy of the products apart less that of the path's end. It includes the surface's relaxation afterwards, and no barrier to it was searched for.", "eV": {"r²SCAN+rVV10": 0.62, "HSE06-D3(BJ)": 0.66, "rev-vdW-DF2": 0.5, "RPBE": -0.22, "ωB97M-V": 0.64}, "agreement": "The slab's 4 methods with dispersion agree on the sign, and span 0.16 eV, or 26% of r²SCAN+rVV10's value. RPBE, without dispersion, has the opposite sign to r²SCAN+rVV10.", "zero_point_term_to_add_eV": {"r²SCAN+rVV10": -0.04}}], "rate_constants": {"about": "log₁₀ of rates in s⁻¹ over one saddle at one site, by harmonic transition-state theory. Each takes its method's energies, and r²SCAN+rVV10's quantum vibrations of the atoms that the zero-point terms cover, with those under 50 cm⁻¹ raised to that. The spread is that of the methods with dispersion. It isn't the whole error, since tunnelling, other paths, anharmonic motion and the other atoms' entropy are left out. None is given where a barrier is too low for the theory, or from a molecule that the method binds by under 3kT. They haven't been checked against measurements, and aren't rates of growth or etching.", "tables": [{"of": "From the gas over the saddle. It's for a free site and an ideal gas at 1 Torr, and holds while adsorbed molecules mostly desorb again. None is given where they would mostly fill the site. The products lie above this saddle, so the whole step can be far slower.", "rates": [{"celsius": 200, "log10_per_second": {"r²SCAN+rVV10": 3.9, "HSE06-D3(BJ)": 2.6, "rev-vdW-DF2": 3.7, "RPBE": -0.6, "ωB97M-V": 1.2}, "spread_in_decades": 2.7}, {"celsius": 300, "log10_per_second": {"r²SCAN+rVV10": 3.7, "HSE06-D3(BJ)": 2.6, "rev-vdW-DF2": 3.5, "RPBE": 0.0, "ωB97M-V": 1.4}, "spread_in_decades": 2.3}, {"celsius": 400, "log10_per_second": {"r²SCAN+rVV10": 3.5, "HSE06-D3(BJ)": 2.6, "rev-vdW-DF2": 3.3, "RPBE": 0.4, "ωB97M-V": 1.6}, "spread_in_decades": 1.9}]}, {"of": "From the adsorbed complex over the saddle. The molecule can desorb instead, so this doesn't rank gases by how readily they react. The products lie above this saddle, so the whole step can be far slower.", "rates": [{"celsius": 100, "log10_per_second": {"r²SCAN+rVV10": 2.5, "HSE06-D3(BJ)": 2.2, "rev-vdW-DF2": 3.8, "RPBE": 5.9, "ωB97M-V": 0.2}, "spread_in_decades": 3.6}, {"celsius": 200, "log10_per_second": {"r²SCAN+rVV10": 4.9, "HSE06-D3(BJ)": 4.6, "rev-vdW-DF2": 5.9, "RPBE": 7.6, "ωB97M-V": 3.0}, "spread_in_decades": 2.9}, {"celsius": 300, "log10_per_second": {"r²SCAN+rVV10": 6.4, "HSE06-D3(BJ)": 6.2, "rev-vdW-DF2": 7.2, "RPBE": 8.6, "ωB97M-V": 4.8}, "spread_in_decades": 2.4}, {"celsius": 400, "log10_per_second": {"r²SCAN+rVV10": 7.5, "HSE06-D3(BJ)": 7.3, "rev-vdW-DF2": 8.2, "RPBE": 9.4, "ωB97M-V": 6.2}, "spread_in_decades": 2.0}]}, {"of": "Backwards from the path's end over the saddle. The molecule can desorb instead, so this doesn't rank gases by how readily they react.", "rates": [{"celsius": 100, "log10_per_second": {"r²SCAN+rVV10": 9.0, "HSE06-D3(BJ)": 8.5, "rev-vdW-DF2": 8.7, "RPBE": null, "ωB97M-V": 6.1}, "spread_in_decades": 2.9}, {"celsius": 200, "log10_per_second": {"r²SCAN+rVV10": 9.7, "HSE06-D3(BJ)": 9.2, "rev-vdW-DF2": 9.5, "RPBE": null, "ωB97M-V": 7.4}, "spread_in_decades": 2.3}, {"celsius": 300, "log10_per_second": {"r²SCAN+rVV10": 10.1, "HSE06-D3(BJ)": 9.7, "rev-vdW-DF2": 9.9, "RPBE": null, "ωB97M-V": 8.2}, "spread_in_decades": 1.9}, {"celsius": 400, "log10_per_second": {"r²SCAN+rVV10": 10.4, "HSE06-D3(BJ)": 10.1, "rev-vdW-DF2": 10.3, "RPBE": null, "ωB97M-V": 8.8}, "spread_in_decades": 1.6}]}]}, "notes": ["The search met a form of the surface 0.09 eV below the one that it began from, and energies count from the lower. A state that doesn't share that form may be too high by about as much.", "Where two minima follow each other on the path, the saddle between them wasn't located. They can differ in conformation or in bonding.", "A separate search over sites and conformers found no product of this equation alone that lies more than 0.05 eV below this path's."], "states": {"about": "All of these are r²SCAN+rVV10's, unless a key names another method. An atom's number is its place in the cell, and a bonded neighbour is any atom within about 1.3 times the sum of the covalent radii, which at a saddle can be a mere contact. Energies count from the surface before the step, with any arriving gas far away. An imaginary wavenumber is from DFT's curvature along a direction that the optimiser's model gave, so its size is a lower limit. Stiff vibrations are the harmonic ones above 1300 cm⁻¹, of the atoms around the reacting bonds alone. A slab's gap and edges are those of the whole thin slab at its k-points, surface states and underside included, so they aren't the material's own. Where a molecule has no bound empty level, its LUMO is a state of its box. The dipole is the whole cell's, and is positive where its positive end is on top.", "in_order": [{"state": "the surface before the step", "is": "a minimum", "lengths_Å": {"La108–C119": 2.92, "La108–C120": 2.9, "La108–C121": 2.9, "La108–C122": 2.91, "La108–C123": 2.91}, "bonded_neighbours_Å": {"La108": "O87 2.28, O91 2.59, O101 2.66, 10 C at 2.86 to 2.92", "C119": "H124 1.08, C123 1.41, C120 1.41, La108 2.92", "C120": "H125 1.08, C119 1.41, C121 1.42, La108 2.90", "C121": "H126 1.08, C122 1.41, C120 1.42, La108 2.90", "C122": "H127 1.08, C121 1.41, C123 1.41, La108 2.91", "C123": "H128 1.08, C119 1.41, C122 1.41, La108 2.91"}, "bader_charges_e": {"La108": 2.0, "C119": -0.12, "C120": -0.19, "C121": -0.16, "C122": -0.13, "C123": -0.13}, "gap_eV": {"r²SCAN+rVV10": 3.93, "HSE06-D3(BJ)": 4.42}, "band_edges_from_the_vacuum_eV": {"r²SCAN+rVV10": {"highest_filled": -5.31, "lowest_empty": -1.39}, "HSE06-D3(BJ)": {"highest_filled": -5.72, "lowest_empty": -1.3}}, "dipole_e_Å": 0.22}, {"state": "the arriving gas", "is": "a molecule of H₂O", "lengths_Å": {"O129–H130": 0.96}, "stiff_vibrations_per_cm": [1642, 3811, 3913], "bonded_neighbours_Å": {"O129": "H130 0.96, H131 0.96", "H130": "O129 0.96"}, "bader_charges_e": {"O129": -1.13, "H130": 0.57}, "homo_lumo_gap_eV": {"r²SCAN+rVV10": 7.22, "HSE06-D3(BJ)": 7.97}}, {"state": "the adsorbed complex", "is": "a minimum off the path, the lowest that was found with the gas whole, which may lie at another site", "energy_eV": -1.03, "lengths_Å": {"O129–H130": 1.02, "O129–La81": 2.7, "H130–O102": 1.58}, "bonded_neighbours_Å": {"La81": "O82 2.30, O72 2.42, O86 2.44, O67 2.45, O90 2.59, O129 2.70, O65 2.88", "O102": "H105 0.96, La76 2.54, La73 2.57", "O129": "H131 0.97, H130 1.02, La81 2.70", "H130": "O129 1.02"}, "bader_charges_e": {"La81": 2.13, "O102": -1.29, "O129": -1.27, "H130": 0.64, "sum over the atoms from the gas": -0.04}, "gap_eV": {"r²SCAN+rVV10": 4.1, "HSE06-D3(BJ)": 4.63}, "dipole_e_Å": 0.11, "other_bonds_since_the_reactants": "La81–O129 formed, and La55–O82 and La81–O102 parted"}, {"state": "the path's start", "is": "a minimum", "energy_eV": -0.79, "lengths_Å": {"H130–C119": 3.08, "La108–O129": 2.56, "O129–H130": 0.96, "La108–C119": 2.94, "La108–C120": 2.94, "La108–C121": 2.93, "La108–C122": 2.91, "La108–C123": 2.94}, "other_bonds_since_the_reactants": "La75–O129 formed, and O91–La108 parted"}, {"state": "intermediate 1", "is": "a minimum", "energy_eV": -0.59, "lengths_Å": {"H130–C119": 2.35, "La108–O129": 2.59, "O129–H130": 0.97, "La108–C119": 3.72, "La108–C120": 4.0, "La108–C121": 3.58, "La108–C122": 2.96, "La108–C123": 3.07}, "other_bonds_since_the_reactants": "La75–O129 and O89–La108 formed, and La77–O89 and O91–La108 parted"}, {"state": "the saddle", "is": "a saddle", "energy_eV": -0.08, "lengths_Å": {"H130–C119": 1.31, "La108–O129": 2.48, "O129–H130": 1.35, "La108–C119": 3.97, "La108–C120": 4.19, "La108–C121": 3.69, "La108–C122": 3.15, "La108–C123": 3.41}, "angles_deg": {"O129–H130–C119": 168, "La108–C119–H130": 44, "H130–O129–La108": 107, "C119–La108–O129": 41, "C120–La108–O129": 49, "C121–La108–O129": 67, "C122–La108–O129": 76, "C123–La108–O129": 59}, "imaginary_wavenumber_per_cm": 815, "bonded_neighbours_Å": {"La108": "O87 2.20, O129 2.48, O101 2.53, O91 2.70, C112 2.88, C111 2.89, C113 2.89, C110 2.91, C109 2.91, C122 3.15", "C119": "H124 1.09, H130 1.31, C120 1.45, C123 1.45", "C120": "H125 1.08, C121 1.38, C119 1.45", "C121": "H126 1.08, C120 1.38, C122 1.44", "C122": "H127 1.08, C123 1.38, C121 1.44, La108 3.15", "C123": "H128 1.08, C122 1.38, C119 1.45", "O129": "H131 0.97, La108 2.48, La75 2.62", "H130": "C119 1.31"}, "bader_charges_e": {"La108": 2.06, "C119": -0.18, "C120": -0.08, "C121": -0.08, "C122": -0.12, "C123": -0.08, "O129": -1.24, "H130": 0.4}, "gap_eV": {"r²SCAN+rVV10": 3.79, "HSE06-D3(BJ)": 4.5}, "dipole_e_Å": 0.3, "other_bonds_since_the_reactants": "La75–O129 formed"}, {"state": "the path's end", "is": "a minimum", "energy_eV": -0.41, "lengths_Å": {"H130–C119": 1.1, "La108–O129": 2.33, "O129–H130": 2.57, "La108–C119": 4.19, "La108–C120": 4.75, "La108–C121": 4.37, "La108–C122": 3.45, "La108–C123": 3.31}, "bonded_neighbours_Å": {"La108": "O87 2.20, O129 2.33, O101 2.58, O91 2.61, C112 2.91, C111 2.93, C113 2.93, C110 2.95, C109 2.95", "C119": "H124 1.10, H130 1.10, C120 1.49, C123 1.49", "C120": "H125 1.08, C121 1.35, C119 1.49", "C121": "H126 1.08, C120 1.35, C122 1.46", "C122": "H127 1.08, C123 1.35, C121 1.46", "C123": "H128 1.08, C122 1.35, C119 1.49", "O129": "H131 0.96, La108 2.33, La75 2.60", "H130": "C119 1.10"}, "bader_charges_e": {"La108": 2.08, "C119": 0.01, "C120": -0.06, "C121": -0.04, "C122": -0.05, "C123": -0.08, "O129": -1.29, "H130": 0.07}, "gap_eV": {"r²SCAN+rVV10": 2.92, "HSE06-D3(BJ)": 3.95}, "dipole_e_Å": 0.58, "other_bonds_since_the_reactants": "La75–O129 formed"}, {"state": "the surface after the step", "is": "a minimum", "lengths_Å": {"La108–O129": 2.31}, "stiff_vibrations_per_cm": [3842], "bonded_neighbours_Å": {"La108": "O87 2.19, O129 2.31, O91 2.57, O101 2.58, C112 2.90, C113 2.91, C109 2.92, C111 2.92, C110 2.93", "O129": "H131 0.96, La108 2.31, La75 2.64"}, "bader_charges_e": {"La108": 2.08, "O129": -1.3}, "gap_eV": {"r²SCAN+rVV10": 3.73, "HSE06-D3(BJ)": 4.38}, "band_edges_from_the_vacuum_eV": {"r²SCAN+rVV10": {"highest_filled": -4.9, "lowest_empty": -1.17}, "HSE06-D3(BJ)": {"highest_filled": -5.51, "lowest_empty": -1.12}}, "dipole_e_Å": 0.5, "other_bonds_since_the_reactants": "La75–O129 formed"}, {"state": "the leaving gas", "is": "a molecule of C₅H₆", "lengths_Å": {"H130–C119": 1.1}, "bonded_neighbours_Å": {"C119": "H124 1.10, H130 1.10, C120 1.50, C123 1.50", "C120": "H125 1.08, C121 1.35, C119 1.50", "C121": "H126 1.08, C120 1.35, C122 1.46", "C122": "H127 1.08, C123 1.35, C121 1.46", "C123": "H128 1.08, C122 1.35, C119 1.50", "H130": "C119 1.10"}, "bader_charges_e": {"C119": 0.02, "C120": -0.05, "C121": -0.04, "C122": -0.04, "C123": -0.05, "H130": 0.03}, "homo_lumo_gap_eV": {"r²SCAN+rVV10": 4.15, "HSE06-D3(BJ)": 5.0}}]}, "structures": {"about": "Positions in Å of the reacting groups and the atoms that hold them, with the vacuum along +z. The slab is periodic in its plane, so two bonded atoms may be printed a cell apart. The minima and saddles are r²SCAN+rVV10's.", "the path's start": "La75 1.88 1.16 15.58; La108 3.73 1.18 18.99; C119 1.88 0.21 21.06; C120 1.77 -0.76 20.03; C121 2.98 -1.48 19.97; C122 3.85 -0.95 20.96; C123 3.15 0.07 21.65; H124 1.11 0.89 21.37; H125 0.88 -0.94 19.44; H126 3.23 -2.28 19.30; H127 4.84 -1.31 21.19; H128 3.53 0.65 22.47; O129 1.39 1.85 18.20; H130 0.58 1.60 18.64; H131 1.47 2.94 18.13", "the saddle": "La75 1.80 1.13 15.48; La108 3.42 1.82 18.72; C119 0.16 -0.01 20.05; C120 0.76 -1.27 19.67; C121 2.05 -1.29 20.14; C122 2.27 -0.11 20.93; C123 1.11 0.63 20.93; H124 -0.92 0.12 20.15; H125 0.28 -2.03 19.07; H126 2.80 -2.06 19.97; H127 3.18 0.13 21.46; H128 0.95 1.58 21.44; O129 1.09 1.38 17.99; H130 0.49 0.66 18.97; H131 0.72 2.26 18.09", "the path's end": "La75 1.82 1.13 15.51; La108 3.46 1.99 18.70; C119 1.03 -0.72 20.78; C120 1.49 -2.04 20.26; C121 2.84 -2.06 20.23; C122 3.34 -0.79 20.73; C123 2.30 0.00 21.08; H124 0.38 -0.81 21.66; H125 0.82 -2.85 19.98; H126 3.46 -2.88 19.89; H127 4.39 -0.54 20.84; H128 2.36 0.99 21.53; O129 1.34 1.23 18.07; H130 0.44 -0.18 20.02; H131 0.54 1.74 18.13"}, "notes_on_the_results": {"doubts": ["As the surface before the step was relaxed, O91–La108 formed, so it may differ from its description.", "In the adsorbed complex, from which the barrier counts, the gas is bonded to La81 and not to the reacting site. By the saddle that hold has given way to La75–O129, and the value includes that change."]}, "run_times": ["search for the lowest product with the learned potential PET-MAD and D3(BJ), 2 runs (131 to 139 atoms): 532 to 952 s each on 16 vCPUs (AMD EPYC).", "first guesses at the step's saddles with the learned potential PET-MAD and D3(BJ), 2 runs (131 to 139 atoms): 563 to 575 s each on 16 vCPUs (AMD EPYC).", "relaxations with a learned potential, and not DFT, 3 runs (120 to 131 atoms): 48 to 72 s each on one shared H100.", "checks of the proposed structures with the learned potential PET-MAD and D3(BJ), 3 runs (131 to 139 atoms): 72 to 606 s each on 8 vCPUs (AMD EPYC, Intel Xeon).", "r²SCAN+rVV10 relaxation in our DFT code, with the learned potential PET-MAD choosing the steps, 18 runs (108 to 131 atoms): 58 to 179 s each on 16 vCPUs (AMD EPYC, Intel Xeon).", "r²SCAN+rVV10 single point in our DFT code, with a search for lower electronic states, 22 runs (108 to 131 atoms): 65 to 326 s each on 16 vCPUs (AMD EPYC, AMD EPYC 9755, Intel Xeon).", "r²SCAN+rVV10 relaxation of a molecule in our DFT code, with the learned potential PET-MAD choosing the steps (31 atoms): 44 s on 16 vCPUs (AMD EPYC).", "r²SCAN+rVV10 single point of a molecule in our DFT code, with a search for lower electronic states (31 atoms): 30 s on 16 vCPUs (AMD EPYC).", "search for the step's paths with the learned potential PET-MAD and D3(BJ) (131 atoms): 8,875 s on 16 vCPUs (AMD EPYC).", "searches for saddles and their ends with a learned potential, and not DFT, 3 runs (131 atoms): 32 to 634 s each on one shared H100.", "turning groups about their bonds, with no energies: 2 s on 4 vCPUs (AMD EPYC).", "r²SCAN+rVV10 relaxation of a molecule in our DFT code, with the learned potential PET-MAD choosing the steps, 3 runs (3 to 11 atoms): 12 to 28 s each on 8 vCPUs (AMD EPYC).", "r²SCAN+rVV10 single point of a molecule in our DFT code, with a search for lower electronic states, 3 runs (3 to 11 atoms): 15 to 70 s each on 8 vCPUs (AMD EPYC, AMD EPYC 9755).", "r²SCAN+rVV10 search for saddles and their ends in our DFT code, with the learned potential PET-MAD choosing the steps, 3 runs (131 atoms): 585 to 6,902 s each on 16 vCPUs (AMD EPYC, Intel Xeon).", "rev-vdW-DF2 single point of a molecule in our DFT code, with a search for lower electronic states, 2 runs (3 to 11 atoms): 11 to 26 s each on 8 vCPUs (AMD EPYC).", "RPBE single point of a molecule in our DFT code, with a search for lower electronic states, 2 runs (3 to 11 atoms): 6 to 10 s each on 8 vCPUs (AMD EPYC, AMD EPYC 9755).", "HSE06-D3(BJ) single point of a molecule in our DFT code, with a search for lower electronic states, 2 runs (3 to 11 atoms): 12 to 27 s each on 8 vCPUs (AMD EPYC).", "ωB97M-V single point of a molecule in our DFT code, with a search for lower electronic states, 2 runs (3 to 11 atoms): 34 to 131 s each on 8 vCPUs (AMD EPYC, AMD EPYC 9755).", "rev-vdW-DF2 single point in our DFT code, with a search for lower electronic states (128 atoms): 131 s on 16 vCPUs (Intel Xeon).", "RPBE single point in our DFT code, with a search for lower electronic states (128 atoms): 47 s on 16 vCPUs (AMD EPYC).", "HSE06-D3(BJ) single point in our DFT code, with a search for lower electronic states (128 atoms): 547 s on 16 vCPUs (AMD EPYC 9755).", "ωB97M-V single point in our DFT code, with a search for lower electronic states (128 atoms): 34 s on one H100.", "rev-vdW-DF2 single points on 4 structures in our DFT code, with a search for lower electronic states (131 atoms): 236 s on 16 vCPUs (AMD EPYC).", "RPBE single points on 4 structures in our DFT code, with a search for lower electronic states (131 atoms): 279 s on 16 vCPUs (Intel Xeon).", "HSE06-D3(BJ) single points on 4 structures in our DFT code, with a search for lower electronic states (131 atoms): 58 s on one H100.", "ωB97M-V single points on 4 structures in our DFT code, with a search for lower electronic states (131 atoms): 161 s on one H100.", "r²SCAN+rVV10 force constants by finite differences in our DFT code, 5 runs (120 to 131 atoms): 183 to 1,873 s each on 16 vCPUs (AMD EPYC, Intel Xeon).", "r²SCAN+rVV10 force constants by finite differences in our DFT code, 2 runs (3 to 11 atoms): 35 to 270 s each on 8 vCPUs (AMD EPYC)."]}